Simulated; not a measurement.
{"formula": "BeSe", "space_group": "P4_2/mnm", "property": "lattice thermal conductivity", "of": {"temperature_K": 600}, "method": {"name": "the phonons' Boltzmann equation with three-phonon, four-phonon and isotope scattering, and wave-like tunnelling between branches, on forces from r²SCAN", "program": "The DFT code, phono3py 4.13 and FourPhonon 1.3, with our own scripts for the force constants", "known_error": "In our test of r²SCAN near 300 K on 44 crystals that are bonded in three dimensions, it lay typically 13% above single crystals' measured values and 50% above polycrystals', and one in ten was off by a factor of 2."}, "notes": ["The conductivity is a mean over directions, for the perfect lattice as it is at 0 K, whether or not that survives to this temperature.", "The force constants were fitted to the forces in 90 randomly displaced supercells, with Born charges found by perturbation theory with r²SCAN.", "The strongest bonds set the cubic forces' share, which says little of a loosely held atom.", "The carriers' medians are weighted by the heat that each mode carries, and that of the free path needn't be the product of the other two. These medians follow whichever modes still carry the heat, so more scattering can raise them.", "Branches are counted from the lowest at each wavevector.", "The phonons' mesh has 1,377 wavevectors, and a listed mode's share of the heat is that of all its equivalent wavevectors together. The modes nearest Γ also stand for the longer waves that the mesh misses, so their shares, and those of the lowest frequencies, depend on the mesh.", "Tunnelling between branches is in the conductivity, and is left out of the shares of the heat and of the medians.", "The grains' walls are taken to scatter every phonon. The values by axis within one grain include tunnelling.", "Wavevectors q are in the reciprocal axes of the conventional cell.", "The remaining notes are on the crystal's structure and ground state.", "The gap in r²SCAN is typically 20 to 30% too narrow, by our tests."], "structure": {"cell": {"a": 6.267, "c": 3.666}, "sites": [["Be", "4f", 0.1691, 0.1691, 0], ["Se", "4g", 0.191, 0.809, 0]], "relaxed_in": "r²SCAN", "starting_structure": "a calculated one from the Alexandria database"}, "values": {"conductivity_W_per_m_K": 18, "conductivity_by_axis_W_per_m_K": {"a": 14, "b": 14, "c": 25}, "isotopically_pure_conductivity_W_per_m_K": 20, "conductivity_in_100_nm_grains_W_per_m_K": 11, "conductivity_by_axis_within_one_100_nm_grain_W_per_m_K": {"a": 9.1, "b": 9.1, "c": 16}, "frequency_below_which_heat_is_carried_in_100_nm_grains_cm-1": {"50%": 112, "90%": 174}, "percent_of_heat_by_the_lowest_three_branches_in_100_nm_grains": 41, "lattice_thermal_diffusivity_mm2_per_s": 8.3, "isochoric_heat_capacity_MJ_per_m3_K": 2.17, "heat_carriers": {"median_free_path_nm": 36, "median_speed_km_per_s": 2.7, "median_lifetime_ps": 13, "percent_of_heat_capacity_that_carries_half_the_heat": 4.2}, "frequency_below_which_heat_is_carried_cm-1": {"50%": 91, "90%": 162}, "percent_of_heat_by_frequency_cm-1": {"0 to 20": 6, "20 to 40": 13, "40 to 60": 11, "60 to 80": 13, "80 to 100": 12, "100 to 120": 11, "120 to 140": 13, "140 to 160": 10, "160 to 180": 5, "180 to 200": 3, "over 200": 3}, "percent_of_heat_by_branch": {"1": 17, "2": 22, "3": 14, "4": 14, "5": 7, "6": 6, "7 to 24": 20}, "modes_that_carry_the_most_heat": [{"branch": 2, "at": "q = (1/9, 0, 0)", "equivalent_wavevectors": 4, "frequency_cm-1": 20, "speed_km_per_s": 3.2, "lifetime_ps": 270, "percent_of_heat": 2.6}, {"branch": 3, "at": "q = (0, 0, 1/17)", "equivalent_wavevectors": 2, "frequency_cm-1": 33, "speed_km_per_s": 6.2, "lifetime_ps": 130, "percent_of_heat": 1.9}, {"branch": 2, "at": "q = (1/9, 0, 1/17)", "equivalent_wavevectors": 8, "frequency_cm-1": 27, "speed_km_per_s": 3.4, "lifetime_ps": 100, "percent_of_heat": 1.8}, {"branch": 2, "at": "q = (1/9, 1/9, 1/17)", "equivalent_wavevectors": 8, "frequency_cm-1": 33, "speed_km_per_s": 3.3, "lifetime_ps": 110, "percent_of_heat": 1.7}, {"branch": 1, "at": "q = (1/9, 0, 1/17)", "equivalent_wavevectors": 8, "frequency_cm-1": 24, "speed_km_per_s": 3.1, "lifetime_ps": 110, "percent_of_heat": 1.5}, {"branch": 3, "at": "q = (1/9, 0, 0)", "equivalent_wavevectors": 4, "frequency_cm-1": 30, "speed_km_per_s": 4.9, "lifetime_ps": 66, "percent_of_heat": 1.5}, {"branch": 3, "at": "q = (1/9, 0, 1/17)", "equivalent_wavevectors": 8, "frequency_cm-1": 44, "speed_km_per_s": 5.0, "lifetime_ps": 34, "percent_of_heat": 1.3}, {"branch": 2, "at": "q = (0, 0, 1/17)", "equivalent_wavevectors": 2, "frequency_cm-1": 18, "speed_km_per_s": 3.3, "lifetime_ps": 290, "percent_of_heat": 1.3}], "heat_capacity_weighted_anharmonic_linewidth_percent_of_frequency": 1.3, "cubic_forces_at_classical_thermal_displacements_percent_of_harmonic": 25, "four_phonon_percent_of_heat_carrying_phonons_scattering": 13, "tunnelling_percent_of_conductivity": 1}, "ground_state": {"method": "r²SCAN", "program": "dft", "energy_above_hull_meV_per_atom": 62, "magnetic_order": "none"}, "notes_on_the_results": {"notes": ["The conductivity would be 18% higher without four-phonon scattering, and 6% lower in the relaxation-time approximation.", "Our own correction for the longest sound waves, which phono3py's mesh samples poorly, gives 7% of the conductivity.", "By the fitted force constants, the lowest optical mode at Γ is 43 cm⁻¹, moving the atoms mostly perpendicular to c, with 93% of its kinetic energy on Se; and the lowest mode of the waves that double the cell, at X, is 68 cm⁻¹, moving the atoms mostly perpendicular to c, with 92% of its kinetic energy on Se. A mode can be low because its atoms are heavy, so these shares needn't show which atom is held most loosely.", "A separate calculation of its harmonic spectrum, by frozen waves, found no imaginary mode at its own wavevectors.", "The remaining notes are on the crystal's structure and ground state.", "The crystal lies 62 meV per atom above another structure of this formula, one from the Materials Project in space group F-43m."]}, "run_times": {"this_property": ["Drawing of randomly displaced supercells: 1 s on 4 vCPUs (Intel Xeon).", "r²SCAN single point, 54 runs: from 13 s (24 atoms, 15 k-points) to 23 s (40 atoms, 9 k-points) on 4 vCPUs (AMD EPYC), summing to 16 min.", "r²SCAN single point, 40 runs: from 8 s (40 atoms, 10 k-points) to 16 s (40 atoms, 3×3×3 k-mesh) on 16 vCPUs (AMD EPYC), summing to 8.0 min.", "r²SCAN DFPT permittivity and Born charges with their ground state (8 atoms, 72 k-points, 225-point k-mesh for the density and further k-points of its own for the field's response): 43 s on 4 vCPUs (AMD EPYC).", "phono3py and FourPhonon, phonon Boltzmann transport with three-phonon scattering and randomly sampled four-phonon processes, after a fit of force constants to given forces (8 atoms, 1,377 three-phonon q-points): 3.5 min on 16 vCPUs (Intel Xeon).", "Together these used 4.2 vCPU-hours."]}}